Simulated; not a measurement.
{"formula": "CaAcReO6", "space_group": "P312", "property": "Bader charges", "method": {"name": "r²SCAN, with Bader's analysis of the density", "program": "our DFT code", "known_error": "In our tests on over 100 crystals, our DFT code's and VASP's mean charges of an element differed by 0.01 e in the median, and by about 0.3 e at most, in perchlorates, where our DFT code's match a calculation with all the electrons."}, "notes": ["A Bader charge is not an oxidation state: in a salt it's usually smaller, and in an alloy it also counts how the atoms share the space.", "Our own script averages the atoms' charges, and gives any maximum of the density on a bond between two like atoms of a non-metal or metalloid to those atoms.", "The values leave out spin–orbit coupling.", "The remaining notes are on the crystal's structure and ground state.", "The gap in r²SCAN is typically 20 to 30% too narrow, by our tests."], "values": {"mean_charges_e": {"Ca": 1.58, "Ac": 2.41, "Re": 3.14, "O": -1.19}, "mean_basin_volumes_Å3": {"Ca": 11.5, "Ac": 23.4, "Re": 8.6, "O": 15.7}}, "structure": {"cell": {"a": 5.56, "c": 5.141}, "sites": [["Ca", "1a", 0, 0, 0], ["Ac", "1d", "1/3", "2/3", 0.5], ["Re", "1e", "2/3", "1/3", 0], ["O", "6l", 0.3878, 0.058, 0.7909]], "relaxed_in": "r²SCAN", "starting_structure": "a calculated one from the Alexandria database"}, "ground_state": {"method": "r²SCAN", "program": "our DFT code", "energy_above_hull_meV_per_atom": 50, "magnetic_order": "none"}, "run_times": {"this_property": ["Our DFT code, r²SCAN single point with Bader charges (9 atoms, 324 k-points): 49 s on 4 vCPUs (Intel Xeon)."]}}